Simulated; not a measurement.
{"formula": "Ni3Sn4", "space_group": "C2/m", "property": "the elastic constants, and the bulk, shear and Young's moduli", "method": {"name": "small strains, starting from the crystal as relaxed in rev-vdW-DF2", "program": "VASP 6.6.1", "run_in": "rev-vdW-DF2", "as_run": ["VASP strained the relaxed crystal, in rev-vdW-DF2."], "in_general": "The cell is strained slightly along each independent direction, its atoms are relaxed, and the elastic constants are read from the stresses, in the ground state's own method and magnetic order. The moduli are Hill's means for a dense polycrystal at 0 K. They say how a perfect crystal gives at first, and nothing of when it yields or breaks. Our DFT code, VASP or ABINIT gives the forces and stresses, and our own scripts fit the constants to them. Outside our DFT code they also relax the atoms, and they correct VASP's stress for its cutoff."}, "notes": ["VASP strained the relaxed crystal, in rev-vdW-DF2."], "values": {"bulk_modulus_in_GPa": 103, "shear_modulus_in_GPa": 49, "Young's_modulus_in_GPa": 127}, "structure": {"cell": {"a": 12.251, "b": 4.063, "c": 5.244, "beta": 104.89}, "sites": [["Ni", "2a", 0, 0, 0], ["Ni", "4i", 0.2162, 0, 0.3357], ["Sn", "4i", 0.1715, 0, 0.8123], ["Sn", "4i", 0.4276, 0, 0.6869]], "relaxed_in": "rev-vdW-DF2", "starting_structure": "a measured one from the Crystallography Open Database"}, "notes_on_the_results": {"notes": ["Elastic constants in GPa (atoms relaxed under strains of about 2%, x along a and y in the plane of a and b): C₁₁ = 181, C₁₂ = 68.1, C₁₃ = 62.9, C₂₂ = 157, C₂₃ = 83.0, C₃₃ = 167, C₄₄ = 61.9, C₅₅ = 48.7, C₆₆ = 47.6, C₁₅ = −24.1, C₂₅ = 6.7, C₃₅ = −5.8, C₄₆ = 9.2.", "A polycrystal, by Hill's mean: bulk modulus 103 GPa, shear modulus 49.1 GPa, Young's modulus 127 GPa, Poisson's ratio 0.29."]}, "run_times": {"this_calculation": ["The learned potential PET-OMat, finite-difference Hessian to precondition DFT's relaxation, 8 runs (7 atoms): 6 to 7 s each on 4 vCPUs (AMD EPYC), summing to 55 s.", "VASP, rev-vdW-DF2 relaxation in a fixed cell for the elastic constants, 8 runs (7 atoms, 3,757 k-points): from 76 min (3 steps) to 4.5 h (4 steps) on 16 vCPUs, summing to 22 h.", "Together these used 353 vCPU-hours."]}}